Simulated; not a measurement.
{"formula": "CaPd2As2", "space_group": "P4/nmm", "property": "relaxed structure and formation energy", "method": {"name": "r²SCAN", "program": "dft", "known_error": "On compounds other than oxides and halides in our tests, it missed measured formation enthalpies by 0.06 eV per atom and volumes by 1.6% on average. Its competing phases and elements may have used any of our builds. Put on one zero, their energies agreed within 0.13 meV per atom in nine of ten, but about one magnetic run in fifty ended in another state."}, "notes": ["A learned potential took the relaxation's first steps, and DFT finished it. No distortion of lower symmetry was looked for, except any that an order of spins or orbitals brings, so the crystal may be unstable against one.", "The hull is built from a list of measured and predicted phases of these elements, in the same method. Most of those were relaxed by a learned potential and then loosely by DFT, which in a few left the potential's cell as it was.", "In our tests the cohesive energies of 22 transition metals missed by 0.4 eV per atom on average, and a compound carries its elements' errors in proportion.", "The states at the Fermi level are averaged over about 0.1 eV.", "A label such as Pd1 counts that element's sites, in the structure's order.", "The formation energy is relative to fcc Ca, fcc Pd (ferromagnetic in r²SCAN, unlike the real metal; the moments lower that metal by about 10 meV per Pd atom) and black As (not its usual form)."], "structure": {"origin_choice": 2, "cell": {"a": 4.339, "c": 10.145}, "sites": [["Ca", "2c", 0.25, 0.25, 0.2483], ["Pd", "2a", 0.75, 0.25, 0], ["Pd", "2c", 0.25, 0.25, 0.6265], ["As", "2b", 0.75, 0.25, 0.5], ["As", "2c", 0.25, 0.25, 0.8661]], "relaxed_in": "r²SCAN", "before_relaxation": {"source": "a calculated one from the Alexandria database", "space_group": "P4/nmm", "origin_choice": 2, "cell": {"a": 4.379, "c": 10.207}, "sites": [["Ca", "2c", 0.25, 0.25, 0.2455], ["Pd", "2a", 0.75, 0.25, 0], ["Pd", "2c", 0.25, 0.25, 0.6279], ["As", "2b", 0.75, 0.25, 0.5], ["As", "2c", 0.25, 0.25, 0.8675]]}}, "values": {"formation_energy_eV_per_atom": -0.779, "energy_above_hull_meV_per_atom": 35, "cohesive_energy_eV_per_atom": 3.98, "band_gap_eV": 0.0, "states_at_fermi_level_per_eV_per_atom": 0.4, "unenhanced_sommerfeld_coefficient_mJ_per_K2_per_mol_of_atoms": 0.93, "density_g_per_cm3": 7.0, "volume_Å3_per_atom": 19.1, "magnetic_order": "none", "dimensions_of_bonding": 3, "is_polar": false, "nearest_neighbours_Å": {"Pd–As": 2.43, "Ca–As": 3.28}, "neighbours": {"Ca": "8 As (4 at 3.28 and 4 at 3.35 Å) and 8 Pd at 3.32 Å [1 more As at 3.88 Å]", "Pd1": "4 As at 2.56 Å, 4 Pd at 3.07 Å and 4 Ca at 3.32 Å [PdAs₄ tetrahedron, angles 106 to 116°]", "Pd2": "5 As (1 at 2.43 and 4 at 2.52 Å) [distorted PdAs₅ square pyramid]", "As1": "4 Pd at 2.52 Å and 4 Ca at 3.35 Å", "As2": "5 Pd (1 at 2.43 and 4 at 2.56 Å) and 4 Ca at 3.28 Å"}, "lowest_mixture_of_other_formulas": [{"formula": "Ca2Pd3As3", "space_group": "Immm", "share_of_atoms": 0.64, "formation_energy_eV_per_atom": -0.917, "structure_is_by_analogy": true}, {"formula": "CaPd3As2", "space_group": "C2/m", "share_of_atoms": 0.24, "formation_energy_eV_per_atom": -0.775, "structure_is_from": "Alexandria"}, {"formula": "PdAs2", "space_group": "Pa-3", "share_of_atoms": 0.12, "formation_energy_eV_per_atom": -0.345, "structure_is_from": "the Materials Project"}], "energy_above_that_mixture_meV_per_atom": 35}, "measured": ["Measured on CaPd2As2 (I4/mmm): Sommerfeld coefficient 1.3 mJ/(K² mol of atoms) (from 0.45 to 4.5 K, from the normal-state heat capacity, on a single crystal).", "Measured on CaPd2As2 (ThCr2Si2 type, collapsed tetragonal, I4/mmm): band gap 0 eV (a metal, no gap).", "Measured on CaPd2As2 (I4/mmm): band gap 0 eV (a metal, no gap)."], "notes_on_the_results": {"notes": ["Through its 8 As, Ca shares faces with 4 Ca and 5 Pd, edges with 4 Ca and 4 Pd, and corners with 4 Ca and 12 Pd. Through its 4 As, Pd1 shares edges with 4 Ca and 4 Pd, and corners with 8 Ca and 8 Pd (Pd–As–Pd 116 to 122°). Through its 5 As, Pd2 shares faces with 5 Ca, edges with 4 Pd, and corners with 4 Ca and 8 Pd (Pd–As–Pd 119 to 122°).", "Another structure of this formula, one from the Materials Project in space group I4/mmm, lies 19 meV per atom below the crystal. That structure has a formation energy of −0.798 eV per atom and 18.9 Å³ per atom, and is listed with 5 atoms in its primitive cell. On its own mesh of k-points, that structure's gap is zero in r²SCAN.", "No lower state came from starting with parallel or opposed spins."]}, "run_times": {"relaxation_and_ground_state": ["The learned potential PET-MAD, first guess at the structure, which DFT may not use (10 atoms): 11 s on 4 vCPUs (Intel Xeon).", "r²SCAN single point, 9 runs (10 atoms): from 9 s (196 k-points, light settings) to 23 s (64 k-points, spin-polarised) on 4 vCPUs (Intel Xeon), summing to 2.2 min.", "r²SCAN single point, 3 runs (20 atoms, spin-polarised, light settings): from 17 s (100 k-points) to 28 s (96 k-points) on 16 vCPUs (Intel Xeon), summing to 72 s.", "r²SCAN relaxation (10 atoms, 196 k-points, 5 steps): 20 s on 4 vCPUs (Intel Xeon).", "r²SCAN single point with band energies (10 atoms, 256 k-points, bands at 126 k-points): 11 s on 16 vCPUs (AMD EPYC).", "Together these used 33 vCPU-minutes."]}}